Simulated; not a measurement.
{"formula": "C20H22MnN12O4", "space_group": "P-1", "property": "magnetic ordering temperature, exchange couplings and magnons", "method": {"name": "r²SCAN+rVV10 fit to collinear orders' energies, with a classical Monte Carlo", "program": "The DFT code and UppASD 6.0.2", "known_error": "On insulators in our tests, it came within a quarter of the measured ordering temperature for 8 of 17, and was mostly too high."}, "notes": ["These values belong to the calculated collinear order, which may well not be the real one, and another order would have others.", "The couplings are from the energies of collinear orders, with the relaxed crystal held. 12 runs were made, in cells of up to 118 atoms. The k-meshes have 12 points.", "The remaining notes are on the crystal's structure and ground state.", "Without a U, the gap in r²SCAN+rVV10 of a compound with moments on an open d shell can be several times too narrow.", "r²SCAN+rVV10 can choose the wrong magnetic order, or give one to a crystal that really has none."], "caution": "Some of these results are doubtful; see the notes after them.", "values": {"curie_temperature_K": null}, "structure": {"cell": {"a": 8.28, "b": 7.986, "c": 8.574, "alpha": 83.49, "beta": 76.9, "gamma": 92.65}, "sites": [["Mn", "1a", 0, 0, 0], ["C", "2i", 0.0056, 0.51, 0.7715], ["C", "2i", 0.0635, 0.3826, 0.8579], ["C", "2i", 0.1989, 0.6806, 0.1084], ["C", "2i", 0.1998, 0.3449, 0.4367], ["C", "2i", 0.2692, 0.4428, 0.2898], ["C", "2i", 0.3014, 0.2603, 0.5215], ["C", "2i", 0.441, 0.4555, 0.2285], ["C", "2i", 0.4236, 0.8216, 0.4472], ["C", "2i", 0.473, 0.2696, 0.461], ["C", "2i", 0.4585, 0.6319, 0.6868], ["O", "2i", 0.037, 0.9591, 0.7496], ["O", "2i", 0.2607, 0.0921, 0.9706], ["N", "2i", 0.0644, 0.7368, 0.0688], ["N", "2i", 0.1626, 0.5309, 0.2067], ["N", "2i", 0.2171, 0.9295, 0.3773], ["N", "2i", 0.2604, 0.8377, 0.4994], ["N", "2i", 0.3472, 0.9678, 0.2573], ["N", "2i", 0.4794, 0.9015, 0.2966], ["H", "2i", 0.0414, -0.0013, 0.3148], ["H", "2i", 0.0656, 0.6249, 0.6998], ["H", "2i", 0.0668, 0.3355, 0.4866], ["H", "2i", 0.1218, 0.9039, 0.6776], ["H", "2i", 0.1875, 0.3667, 0.8737], ["H", "2i", 0.2455, 0.1846, 0.6354], ["H", "2i", 0.321, 0.7455, 0.0752], ["H", "2i", 0.3063, 0.0601, 0.0656], ["H", "2i", 0.3499, 0.0885, 0.8722], ["H", "2i", 0.3256, 0.6243, 0.7361], ["H", "2i", 0.4965, 0.5342, 0.1158]], "relaxed_in": "r²SCAN+rVV10", "starting_structure": "a measured one from the Crystallography Open Database"}, "ground_state": {"method": "r²SCAN+rVV10", "program": "dft", "energy_above_hull_meV_per_atom": 212, "magnetic_order": "ferromagnetic", "kind_of_order_is_decided_in_this_method": false}, "notes_on_the_results": {"notes": ["The fit is too poor for any of the figures below to be given as a value. Such a misfit comes from couplings of more than two spins, from orbitals that are filled differently in different orders, or from longer couplings than could be fitted.", "They are fitted to E = −Σ J e·e over pairs of unit vectors, so a positive J favours parallel spins. There are 3 couplings, out to 8.6 Å, which take in those of longer bonds. Of the couplings, 2 are too small to tell from none, and taken as none. The fit misses the energies by 0.00 meV per spin, where those energies span 0.00 meV per spin. The spins are Mn 5.0 μB, by the orders' net moments.", "No coupling reaches 0.01 meV, so its spins are as good as free, and there are no values.", "The remaining notes are on the crystal's structure and ground state.", "Its volume ends 8% smaller than in the measured structure from which it began. The calculation leaves out thermal and zero-point expansion.", "The magnetic order is undecided, since the lowest states are too close to rank with confidence. The spins lie 8.0 Å or more apart and hardly couple, so they would be paramagnetic at all but the lowest temperatures."]}, "run_times": {"this_property": ["r²SCAN+rVV10 single point, 12 runs (118 atoms, 12 k-points, spin-polarised): 13 to 57 s each on 16 vCPUs, summing to 7.1 min."]}}